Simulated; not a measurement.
{"step": "Ta((CH3)3CN)N* → Ta((CH3)3CN)* + N*", "face": "ε-TaN(10-11)", "about": "Part of a network of reactions for the thermal atomic layer deposition of TaN on itself. The slab was cut from the crystal at rev-vdW-DF2's lattice (a = 5.210, c = 2.913 Å), and is 9.2 Å thick, with its lowest 58% of atoms held and N outermost. In rev-vdW-DF2 it had the lowest surface energy of 12 endings with the film's own formula, of 4 low-index faces that aren't polar, each in its smallest cell. In rev-vdW-DF2's tests of this slab with Cl, CO and an adatom, a finer k-mesh than the energies' moved an energy of adsorption by up to 0.02 eV (0.7%), a wider cell (where the site was the same) by 0.006 eV (0.3%), and more held layers by 0.03 eV (1.1%), where the percentages are of those energies' mean size. Vibrations are taken on a rigid slab, so by the reduced mass the stretch of a bond to one of its N, other than H's, can be a quarter or more too low. The film is taken to be this form of the crystal, though it may grow in another, or be amorphous.", "method": "Plane-wave PAW DFT in our DFT code. rev-vdW-DF2 made the structures and vibrations, from starts that learned potentials proposed, and r²SCAN+rVV10, optB88-vdW and RPBE are single points on those structures. optB88-vdW is close kin to rev-vdW-DF2, so their agreement shows little, and RPBE has no dispersion, so it binds large fragments too weakly. A star marks what is adsorbed. Each fragment is alone in its cell on a clean face, where a film that grows is crowded and rough. Energies are electronic, with no zero-point energy unless they say so. The slab is Ta48N48, with its lowest 56 atoms held, in a cell of 1.12 nm² by 27.5 Å, with a dipole correction. Its k-mesh is 2×2 shifted for structures and 3×3 shifted for energies, which are extrapolated from a Gaussian smearing of 0.2 eV. Each energy had a search for lower electronic states. rev-vdW-DF2's also tested for a magnet, and the other methods have spin only where it found one. Reactants and products are each at their lowest found, and apart, from runs that aren't among those timed here.", "search": "The learned potential PET-MAD began 18 scans and 40 guesses with the bonds half made, and refined the lowest, which it also tried at 24 other places. Another learned potential climbed from 32 copies of the lowest tops.", "known_errors": ["Against 9 binding energies of H, O and small molecules on Ru, Rh and Ir, derived from measurements, the mean absolute error was 0.33 eV (29% of the mean size) in rev-vdW-DF2, 0.49 (43%) in r²SCAN+rVV10, 0.33 (29%) in optB88-vdW and 0.29 (25%) in RPBE. In rev-vdW-DF2, all of them were too strong. RPBE's error is mostly that of NH₃ and two alkanes, which it binds too weakly or not at all. In rev-vdW-DF2, 7 differences between them of over 0.2 eV (0.61 on average) were 25% off, and 100% had the right sign. So rev-vdW-DF2 missed our pass mark (0.2 eV and 25%, with differences under 50% off and 85% right in sign). Trends between faces are barely tested. No measured case had a halogen, a precursor or a large ligand, or was on Mo or a compound.", "In all 26 whole reactions that were checked against tabulated enthalpies (of metal halides, carbonyls and RuO₄), all four methods put the way from the gaseous precursor to the film too far uphill, by a mean 1.6 to 1.9 eV a molecule (47% to 57% of the mean size). Their spread doesn't show this error, and how it's shared among the steps is unknown.", "A random 162 steps were searched again on PET-MAD alone, about three times as hard and from another seed. In rev-vdW-DF2 its top was over 0.1 eV lower (about 14% of a typical barrier) in 24, and that much higher in 11. Only 10 of the lower ones were converged saddles that lead to the products, and those were at most 0.5 eV lower.", "As a test of the program alone, VASP made r²SCAN+rVV10 single points on the same structures for 1099 steps of smaller fragments without spin. Its barriers differed from our DFT code's by a mean 0.004 eV (0.6% of their mean size), and by at most 0.03."], "outcome": "Its barrier is unknown, which doesn't show that the step is slow. DFT converged no saddle on the lowest proposed path, and gave no sound estimate of its top.", "reaction_energy_eV": {"rev-vdW-DF2": 0.94, "r²SCAN+rVV10": 0.9, "optB88-vdW": 0.8, "RPBE": 0.95, "range": "0.15 eV, 17% of their mean size (0.14 eV without RPBE)", "signs": "agree"}, "run_times": ["a search for a fragment's poses with the learned potential PET-MAD (112 atoms): 1,038 s on 16 vCPUs (AMD EPYC).", "a search for a step's saddles with the learned potential PET-MAD (112 atoms): 789 s on 16 vCPUs (AMD EPYC).", "rev-vdW-DF2 search for a saddle and its ends in our DFT code, with the learned potential PET-MAD choosing the steps, 2 runs (112 atoms): 644 to 5,017 s each on 16 vCPUs (AMD EPYC, Intel Xeon).", "rev-vdW-DF2 relaxation of a slab in our DFT code (96 atoms): 72 s on 16 vCPUs (AMD EPYC).", "rev-vdW-DF2 single point on a slab in our DFT code, with a search for lower electronic states, 2 runs (96 atoms): 88 to 674 s each on 16 vCPUs (AMD EPYC, Intel Xeon).", "r²SCAN+rVV10 single point on a slab in our DFT code, with a search for lower electronic states (96 atoms): 280 s on 16 vCPUs (AMD EPYC).", "optB88-vdW single point on a slab in our DFT code, with a search for lower electronic states (96 atoms): 127 s on 16 vCPUs (Intel Xeon).", "RPBE single point on a slab in our DFT code, with a search for lower electronic states (96 atoms): 103 s on 16 vCPUs (Intel Xeon).", "searches for saddles and their ends with a learned potential, and not DFT (112 atoms): 47 s on one shared H100.", "rev-vdW-DF2 relaxation of a held top in our DFT code, with the learned potential PET-MAD choosing the steps (112 atoms): 502 s on 16 vCPUs (Intel Xeon)."]}